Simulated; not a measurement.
{"formula": "BaAg2GaF8", "space_group": "P-1", "property": "magnetic ordering temperature, exchange couplings and magnons", "method": {"name": "r²SCAN fit to collinear orders' energies, with a classical Monte Carlo", "program": "The DFT code and UppASD 6.0.2", "known_error": "Our tests had too few crystals with such spins to give its error."}, "notes": ["These values belong to the calculated collinear order, which may well not be the real one, and another order would have others.", "The couplings are from the energies of collinear orders, with the relaxed crystal held. 22 runs were made, in cells of up to 24 atoms. The k-meshes have 60 to 112 points.", "The Curie–Weiss temperature is much rougher than an ordering temperature, and can have the wrong sign where couplings compete.", "A coupling's neighbours are the number of such pairs that an atom of its first site has, on average.", "With the same couplings, quantum spins S would have mean-field and Curie–Weiss temperatures (S + 1)/S times as large as these classical ones.", "The remaining notes are on the crystal's structure and ground state.", "r²SCAN can choose the wrong magnetic order, or give one to a crystal that really has none."], "caution": "Some of these results are doubtful; see the notes after them.", "values": {"neel_temperature_K": null, "mean_field_temperature_K": null, "curie_weiss_temperature_K": 256, "model_keeps_the_order": null, "magnon_bandwidth_meV": null, "mean_spins_with_what_they_induce_μB": {"Ag": 0.5}, "chief_couplings": [{"pair": "Ag–Ag", "distance_Å": 3.76, "neighbours": 1, "spins": "parallel", "J_meV": 65.0}, {"pair": "Ag–Ag", "distance_Å": 5.27, "neighbours": 1, "spins": "opposed", "J_meV": 1.3}]}, "structure": {"cell": {"a": 4.735, "b": 5.32, "c": 7.274, "alpha": 99.31, "beta": 94.76, "gamma": 90.19}, "sites": [["Ag", "2i", 0.4461, 0.4751, 0.7384], ["Ba", "1a", 0, 0, 0], ["Ga", "1b", 0, 0, 0.5], ["F", "2i", 0.1003, 0.7563, 0.292], ["F", "2i", 0.1949, 0.8284, 0.6783], ["F", "2i", 0.3125, 0.2162, 0.4824], ["F", "2i", 0.4765, 0.2619, -0.0019]], "relaxed_in": "r²SCAN", "starting_structure": "a calculated one from the Alexandria database"}, "ground_state": {"method": "r²SCAN", "program": "dft", "energy_above_hull_meV_per_atom": 77, "magnetic_order": "antiferromagnetic", "kind_of_order_is_decided_in_this_method": false}, "notes_on_the_results": {"notes": ["They are fitted to E = −Σ J e·e over pairs of unit vectors, so a positive J favours parallel spins. There are 7 couplings, out to 5.9 Å, which take in those of longer bonds. Of the couplings, 5 are too small to tell from none, and taken as none. The fit misses the energies by 0.92 meV per spin, where those energies span 68 meV per spin. So large a misfit could hide weak couplings that matter, so the results are rough. Divalent silver is like divalent copper, for which KCuF₃ came out over four times too warm, and it has hardly been tested here.", "All of one atom's couplings add up to: Ag +63.8 meV. In such a sum each counts as positive where it favours this order. In the model, parallel spins lie 1.3 meV per spin below this order, with the structure held.", "Cooled in UppASD, the model ends in a spiral or canted state, 1.2 meV per spin below this order. That gain is 3.8% of the cooled state's energy. In that state the Ag–Ag pairs at 5.27 Å that are opposed in this order have a mean cosine of +0.99. The gain is under twice what the fit misses its own energies by, so it doesn't show which state is really lower.", "In a classical Monte Carlo (UppASD) it is disordered even at a twenty-fifth of the 256 K of mean field, so no ordering temperature or magnons are given. Its couplings of over a twentieth of the strongest join the spins only into small groups.", "The remaining notes are on the crystal's structure and ground state.", "Started from a learned potential's guess instead, DFT relaxes the crystal into another form, with space group P-1 and 13.76 Å³ per atom, which is 10 meV per atom lower, and which the energy above the hull doesn't count.", "The magnetic order is undecided, since the lowest states are too close to rank with confidence.", "The gap depends on the order: in r²SCAN and on the same k-points, another state, with a net moment of 1.0 μB per formula unit, has a gap that is 0.13 eV narrower.", "Without a U, the gap in r²SCAN of a compound with moments on an open d shell can be several times too narrow."]}, "run_times": {"this_property": ["r²SCAN single point, 22 runs (spin-polarised): from 11 s to 22 s (both of those: 24 atoms, 60 k-points) on 16 vCPUs (AMD EPYC), summing to 6.3 min.", "UppASD, classical Heisenberg Monte Carlo temperature scan with the model's ground state (4 spins and 4 couplings per cell, supercells of some thousands of spins): 32 s on 16 vCPUs (AMD EPYC).", "Together these used 1.8 vCPU-hours."]}}